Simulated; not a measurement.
{"formula": "CuI", "space_group": "F-43m", "property": "relaxed structure and ground state", "method": {"name": "SCAN", "program": "VASP 6.6.1", "in_general": "The crystal is relaxed with density functional theory in VASP, a plane-wave PAW code, using SCAN, a meta-GGA functional, with spin. DFT starts from a learned potential's guess (PET-MAD or PET-OMat) where that lies near the starting structure, and from the starting structure too where the guess goes far. A few collinear magnetic orders are tried wherever a moment survives, and the relaxation keeps the starting symmetry unless such an order lowers it. All this is at 0 K, for perfectly ordered crystals, without zero-point energy, spin–orbit coupling, a Hubbard U or long-range dispersion forces. VASP gives the energies, forces and stresses, and our own optimiser moves the atoms and the cell, with the stress corrected for the finite cutoff.", "caveats": ["Spin–orbit coupling, which is left out, may narrow this gap. In our tests on 207 iodides, pooled over methods from PBE and r²SCAN to hybrids and G₀W₀, it took 0.2 eV off the gap in the median, and up to 0.5."]}, "structure": {"cell": {"a": 6.001}, "sites": [["Cu", "4a", 0, 0, 0], ["I", "4c", 0.25, 0.25, 0.25]], "relaxed_in": "SCAN", "starting_structure": "a measured one from the Crystallography Open Database", "before_relaxation": {"space_group": "F-43m", "cell": {"a": 6.054}, "sites": [["Cu", "4a", 0, 0, 0], ["I", "4c", 0.25, 0.25, 0.25]]}}, "values": {"volume_Å3_per_atom": 27.01, "density_g_per_cm3": 5.85, "formation_energy_eV_per_atom": -0.14, "band_gap_eV": 1.55, "least_direct_gap_eV": 1.55, "magnetic_order": "none"}, "measured": ["Measured at an unlisted temperature: a = 6.054 Å (Hull and Keen, Physical Review B, 1994; COD 9013920). The relaxed volume is 2.6% smaller."], "notes_on_the_results": {"notes": ["Relaxed CuI: space group F-43m, 2 atoms in the primitive cell, 27.01 Å³ per atom, 5.85 g/cm³", "Neighbours: Cu has 4 I at 2.60 Å [CuI₄ tetrahedron]. I has 4 Cu at 2.60 Å.", "Formation energy: −0.140 eV per atom, from fcc Cu (space group Fm-3m) and solid I₂ (space group Cmce).", "Magnetism: no moments survive from a start with parallel spins.", "Band gap (SCAN): 1.55 eV, direct, at Γ. Spin–orbit coupling, which is left out, may narrow this gap. In our tests on 207 iodides, pooled over methods from PBE and r²SCAN to hybrids and G₀W₀, it took 0.2 eV off the gap in the median, and up to 0.5."]}, "run_times": {"this_calculation": ["VASP, SCAN single point, 2 runs (2 atoms): 46 s (5×5×5 k-mesh, spin-polarised, light settings) and 61 s (7×7×7 k-mesh) on 4 vCPUs (AMD EPYC).", "The learned potential PET-OMat, finite-difference Hessian to precondition DFT's relaxation (2 atoms): 10 s on 4 vCPUs (AMD EPYC).", "VASP, SCAN relaxation (2 atoms, 5×5×5 k-mesh, 3 steps): 2.9 min on 4 vCPUs (AMD EPYC).", "VASP, SCAN single point with band energies (2 atoms, 6×6×6 k-mesh, bands at 53 k-points): 2.4 min on 4 vCPUs (AMD EPYC).", "Together these used 29 vCPU-minutes."]}}